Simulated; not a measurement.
{"formula": "LuCr2Si2", "space_group": "I4/mmm", "property": "magnetic ground state among collinear orders", "method": {"name": "r²SCAN", "program": "dft", "known_error": "On metals of V to Ni other than oxides and halides in our tests, it told rightly whether a magnet has a net moment or is an antiferromagnet in 82 of 96, made strong magnets' net moments 14% too large on average, and gave moments to 13 of 22 that have no magnetic order. Its competing phases and elements may have used one too. Put on one zero, their energies agreed within 0.13 meV per atom in nine of ten, but about one magnetic run in fifty ended in another state."}, "notes": ["The moments are spins alone, and a site's is that within a sphere whose radius is about 0.4 of its atom's shortest bond.", "r²SCAN can give a metal moments that are too large, or that the real one lacks, and can choose the wrong order.", "r²SCAN's large moments on Cr made several metals' volumes over 5% too large in our tests."], "caution": "Some of these results are doubtful; see the notes after them.", "structure": {"cell": {"a": 3.907, "c": 10.648}, "sites": [["Lu", "2a", 0, 0, 0], ["Cr", "4d", 0, 0.5, 0.25], ["Si", "4e", 0, 0, 0.3899]], "relaxed_in": "r²SCAN", "starting_structure": "a calculated one from the Materials Project"}, "values": {"magnetic_order": "antiferromagnetic", "kind_of_order_is_decided_in_this_method": true, "net_moment_μB_per_formula_unit": 0.0, "site_moments_μB": {"Cr": [2.74, -2.74]}, "list_of_orders": [{"order": "the ground state's order (spins opposed in all of the Cr–Cr pairs at 2.83 Å and all at 5.15 Å)", "energy_meV_per_magnetic_atom": -283}, {"order": "spins opposed in all of the Cr–Cr pairs at 2.83 Å and none at 5.15 Å", "energy_meV_per_magnetic_atom": -105}, {"order": "spins opposed in half of the Cr–Cr pairs at 2.83 Å and none at 5.15 Å", "energy_meV_per_magnetic_atom": -55}, {"order": "spins opposed in half of the Cr–Cr pairs at 2.83 Å and half at 5.15 Å", "energy_meV_per_magnetic_atom": -24}, {"order": "parallel spins", "energy_meV_per_magnetic_atom": 0}]}, "ground_state": {"method": "r²SCAN", "program": "dft", "energy_above_hull_meV_per_atom": 0}, "notes_on_the_results": {"notes": ["By their coarse meshes of k-points, the list's energies can be several meV off.", "Spins are opposed in all of the Cr–Cr pairs at 2.76 Å and in none at 3.91 Å. The spins form alternating (101) layers, 1.8 Å apart.", "This is the lowest state found from nine collinear starts. The list's distances and energies, per Cr, are from rougher runs with fewer k-points, on the structure relaxed from parallel spins. With the two compared states relaxed and with the full k-points, this state lies 345 meV per Cr below parallel spins. The list leaves out further states, from −5.2 up."]}}